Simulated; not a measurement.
{"formula": "Ti4GeSi7", "space_group": "I2_12_12_1", "property": "orbital make-up of the electronic states", "method": {"name": "r²SCAN, with Löwdin's projections of the states", "program": "our DFT code", "known_error": "In our tests on 61 crystals, our DFT code and VASP agreed within 0.05 eV on a centre and 1 point on a share nine times in ten, but another choice of orbitals often changes a share by 10 to 60% of itself, and typically moves a centre by 0.1 eV, or by 0.3 for an early metal's d and 0.7 for a metal's p."}, "notes": ["Our DFT code projects the states on free atoms' orbitals, made orthogonal by Löwdin's method, and our own script averages over energy, so counts and shares are approximate.", "A shell's centre is the mean energy of the middle 80% of its filled states, over all its element's atoms, and its marks are the means around their 10% and 90% points. Its count includes its share of the bonds, so a formally empty shell has one too.", "Energies are from the Fermi level, and states are counted down to −17 eV. A shell may have gaps between its marks, so its centre is a mean and needn't be a level. Weight in a distant band can pull a mark far out, and the centre too.", "Densities of states are of both spins, and are converged to about 5%, except beside narrow peaks and in dips. Those at the Fermi level are averaged over about 0.1 eV, so beside a steep edge they take in its tail.", "The rest of the states lies in shells that aren't named, such as most elements' outer s, or in no orbital, as between the atoms. Most metals' empty p shells aren't projected on, so their neighbours' counts and shares take in part of that weight."], "structure": {"cell": {"a": 8.28, "b": 8.553, "c": 9.618}, "sites": [["Ti", "4a", 0.2494, 0, 0.25], ["Ti", "4b", 0.25, 0.5006, 0], ["Ti", "4c", 0, 0.25, 0.3747], ["Ti", "4c", 0, 0.25, 0.8766], ["Ge", "4a", 0.5862, 0, 0.25], ["Si", "4a", 0.9164, 0, 0.25], ["Si", "8d", 0.0894, 0.0015, 0.0031], ["Si", "8d", 0.1624, 0.2509, 0.1257], ["Si", "8d", 0.1633, 0.2461, 0.6218]], "relaxed_in": "r²SCAN", "starting_structure": "an ordered model of a disordered alloy, made by putting other elements into a structure from the Materials Project or the Crystallography Open Database and relaxing it with the learned potential PET-OMat"}, "values": {"filled_shells": {"Ti 3d": {"electrons_per_atom": 3.2, "centre_eV": -1.88, "lower_mark_eV": -6.0, "upper_mark_eV": -0.4}, "Ge 4s": {"electrons_per_atom": 1.4, "centre_eV": -8.65, "lower_mark_eV": -12.0, "upper_mark_eV": -3.3}, "Ge 4p": {"electrons_per_atom": 2.8, "centre_eV": -3.96, "lower_mark_eV": -9.2, "upper_mark_eV": -1.1}, "Si 3p": {"electrons_per_atom": 2.8, "centre_eV": -3.99, "lower_mark_eV": -9.3, "upper_mark_eV": -1.1}}, "states_at_the_fermi_level_per_eV_per_atom": 0.36, "mean_states_per_eV_per_atom_in_ranges_from_the_fermi_level": {"−1.5 to 0 eV": 0.59, "−0.3 to 0 eV": 0.39, "0 to 0.3 eV": 0.3, "0 to 1.5 eV": 0.39}, "shares_at_the_fermi_level_percent": {"Ti 3d": 69, "Si 3p": 20, "Ge 4p": 3, "the rest": 7}, "states_at_the_fermi_level_per_eV_per_atom_of_its_element": {"Ti 3d": 0.75, "Ge 4s": 0.013, "Ge 4p": 0.13, "Si 3p": 0.12}}, "ground_state": {"method": "r²SCAN", "program": "our DFT code", "energy_above_hull_meV_per_atom": 45, "magnetic_order": "none"}, "notes_on_the_results": {"notes": ["Within 1.5 eV of the Fermi level the density of states, per eV and atom and averaged over about 0.1 eV, is highest (0.88) at −1.15 eV. Within 1.5 eV of the Fermi level it is lowest (0.21) at +0.45 eV."]}, "run_times": {"this_property": ["Our DFT code, r²SCAN single point with density of states (24 atoms, 6×6×6 k-mesh, 11×11×11 k-mesh for the density of states): 1.8 min on 16 vCPUs (AMD EPYC)."]}}